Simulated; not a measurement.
{"formula": "CaLa2HfAs4", "space_group": "P2/m", "property": "electric field gradients and quadrupole couplings", "method": {"name": "r²SCAN+rVV10", "program": "dft", "known_error": "In our tests on 74 crystals, 83 quadrupole couplings of various elements lay typically 10% from the measured ones, and within 25% four times in five, though small ones can be far off."}, "notes": ["The gradients are for atoms at rest. Vzz is the tensor's principal value of largest size. A coupling is the size of eQVzz/h, for the isotope's tabulated quadrupole moment Q (Stone, IAEA, INDC(NDS)-0833, 2021). A site's number counts its element's sites in the structure's order.", "Spin–orbit coupling is left out, which can move the gradients at and beside Hf. In our tests it moved some heavy elements' by next to nothing, and Bi's in Bi₂Se₃ by over half."], "structure": {"cell": {"a": 7.159, "b": 4.17, "c": 7.276, "beta": 109.19}, "sites": [["Ca", "1a", 0, 0, 0], ["La", "1e", 0.5, 0.5, 0], ["La", "1g", 0.5, 0, 0.5], ["Hf", "1f", 0, 0.5, 0.5], ["As", "2m", 0.2231, 0, 0.7293], ["As", "2n", 0.231, 0.5, 0.2599]], "relaxed_in": "r²SCAN+rVV10", "starting_structure": "a calculated one from the Alexandria database"}, "values": {"sites": {"Ca": {"Vzz_1e21_V_per_m2": 0.3, "asymmetry": 0.57, "isotope": "43Ca", "quadrupole_coupling_size_MHz": 0.298, "highest_NQR_line_MHz": 0.062}, "La1": {"Vzz_1e21_V_per_m2": -2.03, "asymmetry": 0.3, "isotope": "139La", "quadrupole_coupling_size_MHz": 10.1, "highest_NQR_line_MHz": 2.15}, "La2": {"Vzz_1e21_V_per_m2": 1.79, "asymmetry": 0.22, "isotope": "139La", "quadrupole_coupling_size_MHz": 8.9, "highest_NQR_line_MHz": 1.9}, "Hf": {"Vzz_1e21_V_per_m2": -9.12, "asymmetry": 0.13, "isotope": "177Hf", "quadrupole_coupling_size_MHz": 743, "highest_NQR_line_MHz": 159}, "As1": {"Vzz_1e21_V_per_m2": -5.17, "asymmetry": 0.24, "Vzz_axis": "along its bonds to Ca and La", "isotope": "75As", "quadrupole_coupling_size_MHz": 38.9, "highest_NQR_line_MHz": 19.6}, "As2": {"Vzz_1e21_V_per_m2": 3.19, "asymmetry": 0.1, "Vzz_axis": "towards a neighbouring Hf", "isotope": "75As", "quadrupole_coupling_size_MHz": 24.0, "highest_NQR_line_MHz": 12.0}}}, "ground_state": {"method": "r²SCAN+rVV10", "program": "dft", "energy_above_hull_meV_per_atom": 76, "magnetic_order": "none"}, "notes_on_the_results": {"notes": ["By Löwdin's projections, As1's p orbital along the axis of Vzz holds 1.35 electrons, and the two across it 1.31 each on average; As2's p orbital along the axis of Vzz holds 1.32 electrons, and the two across it 1.34 each on average. These counts move charge from anions to cations, so they compare only between sites with like neighbours, and to about 0.03 electron. In our tests an imbalance of under 0.2 electron followed the gradient poorly.", "At Ca, La1, La2 and Hf, a coarser mesh of k-points may change the gradient by up to a quarter, or by 0.04 × 10²¹ V/m² where it is small."]}, "run_times": {"this_property": ["r²SCAN+rVV10 single point with electric field gradients, 2 runs (8 atoms): 23 s (972 k-points) and 40 s (1,936 k-points) on 16 vCPUs (AMD EPYC).", "r²SCAN+rVV10 single point (8 atoms, 420 k-points): 23 s on 16 vCPUs (AMD EPYC).", "Together these used 23 vCPU-minutes."]}}